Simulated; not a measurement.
{"formula": "SrPt2", "space_group": "Fd-3m", "property": "phonon-limited electrical resistivity", "method": {"name": "Harmonic phonons and their coupling to the electrons by linear response in r²SCAN, without spin–orbit coupling, and then the Boltzmann equation, whose result our own script scales to the converged plasma energy", "program": "dft", "known_error": "In our tests it gave 0.35 to 1.6 times the measured resistivities of 37 compounds, and typically 0.85 times."}, "notes": ["The mesh of phonons stands for a supercell 11 Å wide. The electrons' smearing of 0.4 eV, with which the phonons were calculated, can hide a weak charge-density wave. For the sums over the Fermi surface, the phonons and their coupling were interpolated onto a much denser mesh.", "The wire is a square one along an edge of the cubic cell, whose walls scatter every electron diffusely. Wires in other directions may differ: in our two tests on cubic metals, they gave up to 7% more in NiAl, and about twice as much in ReO₃.", "Spin–orbit coupling is left out, which may matter with Pt.", "In our tests on 20 superconductors, λ in r²SCAN was typically 1.5 times the value inferred from experiment."], "caution": "Some of these results are doubtful; see the notes after them.", "values": {"resistivity_300K_microohm_cm": 26, "resistivity_rise_300K_percent_per_K": 0.34, "resistivity_77K_microohm_cm": 5.3, "resistivity_of_8nm_wire_along_best_of_three_axes_300K_microohm_cm": 45, "current_weighted_mean_free_path_300K_nm": 6.2, "drude_lifetime_300K_fs": 9.4, "electronic_thermal_conductivity_by_wiedemann_franz_300K_W_per_m_K": 29, "plasma_energy_eV": 4.5, "root_mean_square_fermi_speed_1e6_m_per_s": 0.46, "states_of_both_spins_at_fermi_level_per_eV_per_atom": 0.72, "electron_phonon_coupling_lambda": 0.54, "transport_electron_phonon_coupling": 0.5, "phonon_energy_below_which_half_of_the_transport_coupling_lies_meV": 10, "phonon_energy_below_which_half_of_the_resistivity_at_77K_lies_meV": 10}, "structure": {"origin_choice": 2, "cell": {"a": 7.821}, "sites": [["Sr", "8a", 0.125, 0.125, 0.125], ["Pt", "16d", 0.5, 0.5, 0.5]], "relaxed_in": "r²SCAN", "starting_structure": "a calculated one from the Materials Project"}, "ground_state": {"method": "r²SCAN", "program": "dft", "energy_above_hull_meV_per_atom": 0, "magnetic_order": "none"}, "notes_on_the_results": {"notes": ["The density of states is averaged over much less than 0.1 eV, and a mean over that range differs from it.", "In μΩ cm, the resistivity is 1207 times the transport coupling, λ_tr, over the square of the plasma energy in eV, times 0.98 for how fully 300 K excites the phonons, and times 0.87 for the rest: the current favours the states that scatter least, and the bands change within kT of the Fermi level. The rise with temperature and the value at 77 K are by Ziman's formula, which at 77 K lay 10 to 80% above the full Boltzmann equation in our tests.", "The mean free path isn't scaled to the converged plasma energy, and its convergence with the mesh for the Fermi surface wasn't checked. With an eighth of the points on the mesh for the Fermi surface, the resistivity comes out 4% lower, and the wire's differs by 2%. The density of states on the mesh for the Fermi surface is 6% above the converged one, so λ is probably about as much too high. The figure that is given for the states at the Fermi level is the converged one, and not the mesh's. The phonons' own mesh wasn't refined."]}, "run_times": {"this_property": ["r²SCAN single point, 2 runs (6 atoms): 5 s (4×4×4 k-mesh) and 6 s (9×9×9 k-mesh) on 4 vCPUs (AMD EPYC).", "r²SCAN relaxation (6 atoms, 7×7×7 k-mesh, 2 steps): 6 s on 4 vCPUs (AMD EPYC).", "r²SCAN DFPT electron–phonon coupling with its ground state, Boltzmann resistivity and Eliashberg equations (6 atoms, 6×6×6 k-mesh, 2×2×2 q-mesh, 16×16×16 fine k- and q-mesh): 5.8 min on 16 vCPUs (AMD EPYC).", "Together these used 94 vCPU-minutes."]}}